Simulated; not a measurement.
{"formula": "Sr2AgZn4Al3", "space_group": "P-4m2", "property": "optical response and colour of a metal", "method": {"name": "r²SCAN", "program": "dft", "known_error": "In our tests on 21 metals, its reflectance near 633 nm missed the measured one by 4 percentage points in the median, but by 19 to 28 in copper, TiN and AuAl₂, and in an earlier test by 38 in VN."}, "notes": ["The spectrum is that of independent particles, without local fields or spin–orbit coupling. The free electrons' damping isn't calculated, but taken as 0.1 eV. The transitions between bands are smeared by 0.1 eV, and their lifetimes, which would smooth peaks and dips, are left out.", "A reflectance is a flat surface's at normal incidence, and the colour is that of its mirror reflection in daylight. They and ε are means over polarisations. The film is free-standing and has that mean ε, and the sunlight is AM1.5G. The sphere is far smaller than the wavelength, and a value for a range is a mean over photon energy.", "The lowest plasmon is taken as the first energy at which ε₁ rises through zero with an ε₂ under 2, or under 5 if that zero is sharp. The strongest peak of energy loss can lie far higher. Over 8 eV ε₁ often grazes zero, so the plasmon can be many eV wide, and another zero could have counted. Its energy hasn't been tested against measurement."], "values": {"unscreened_plasma_energy_of_free_electrons_eV": 5.18, "least_unscreened_plasma_energy_over_polarisations_eV": 4.61, "polarisation_of_plasmon_and_onset": "across c", "lowest_plasmon_eV": 11.63, "interband_onset_eV": null, "reflectance_percent": {"450 nm": 54, "550 nm": 62, "633 nm": 66, "650 nm": 67}, "permittivity_at_633_nm": {"ε1": -9.0, "ε2": 17}, "interband_ε2": {"0.5 eV": 84, "0.75 eV": 42, "1 eV": 27, "1.25 eV": 21, "1.5 eV": 20, "2 eV": 16, "3 eV": 9.5, "5 eV": 4.3}, "plasmonic_quality_−ε1/ε2_at_633_nm": 0.53, "colour_CIELAB": {"L*": 83, "a*": -1, "b*": 7, "C*": 7}, "sunlight_absorbed_by_an_opaque_piece_percent": 33, "daylight_through_a_10_nm_film_percent": 27, "width_of_hyperbolic_range_eV": 0.0, "absorption_of_a_small_sphere_in_water_um2_per_um3": {"400 to 700 nm": 21, "700 to 1350 nm": 5.0}, "mean_interband_ε2_from_800_to_2500_nm": 34}, "structure": {"cell": {"a": 4.447, "c": 10.634}, "sites": [["Sr", "2g", 0, 0.5, 0.2522], ["Ag", "1a", 0, 0, 0], ["Zn", "1c", 0.5, 0.5, 0.5], ["Zn", "1d", 0, 0, 0.5], ["Zn", "2g", 0, 0.5, 0.8697], ["Al", "1b", 0.5, 0.5, 0], ["Al", "2g", 0, 0.5, 0.6278]], "relaxed_in": "r²SCAN", "starting_structure": "a calculated one from the Alexandria database"}, "ground_state": {"method": "r²SCAN", "program": "dft", "energy_above_hull_meV_per_atom": 58, "magnetic_order": "none"}, "notes_on_the_results": {"notes": ["The free electrons' plasma energy is 5.18 eV (5.4 across c and 4.6 along c). The plasmon is given for light polarised across c, where the crystal conducts best. With the transitions between bands, the lowest plasmon lies at 11.63 eV, where that polarisation's ε₁ rises through zero and ε₂, with the free electrons' part, is 0.53.", "For light polarised across c, the ε₂ of the transitions between bands is already over 1 at 0.3 eV, the lowest energy that is looked at, so no onset is given. A clear window, in which it stays under 1 just above the plasmon, is looked for only where the plasmon lies under 5 eV.", "At 633 nm, by axis, ε is −7.6 + 21i across c and −12 + 8.3i along c. Depending on the polarisation, it reflects 62% across c and 74% along c, a contrast of 12 points.", "The absorption of a small sphere of it in water has no strong, clear peak between 0.5 and 5 eV, but rises to 124 μm² per μm³ by 5 eV. The sphere's plasmon needs ε₁ near −3.5 and a small ε₂.", "From 2.82 eV to 3.14 eV, ε₁ is negative for one polarisation and positive for another. But to count as hyperbolic it has to be larger in size than ε₂ in both, and no such range is 0.05 eV wide. Within that stretch it comes nearest at 3.04 eV, where ε is −5.6 + 9.5i across c and 0.48 + 10i along c."]}, "run_times": {"this_property": ["r²SCAN single point with independent-particle optics (10 atoms, 294 k-points, 147-point k-mesh for the optics, 121 bands, k·p interpolation between the k-points): 70 s on 4 vCPUs (AMD EPYC)."]}}